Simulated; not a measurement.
{"formula": "HfZrBiAs", "space_group": "P6_3mc", "property": "plasma frequency and Fermi velocity", "method": {"name": "r²SCAN", "program": "The DFT code and BoltzTraP2 26.3.1", "known_error": "In our tests on 28 metals, its plasma frequencies missed the measured ones by 13% in the median and were mostly too high, most of all in the magnets Fe and FeSn, at 1.7 and 2.6 times the measured."}, "notes": ["BoltzTraP2 interpolated the bands from 1600 irreducible k-points. The sums over the Fermi surface are at 300 K, without spin–orbit coupling. The plasma frequency is Drude's, unscreened. All electrons are taken to have one mean free path λ, which isn't calculated. Correlations that make electrons heavier are left out."], "values": {"plasma_frequency_eV": 2.36, "rms_fermi_velocity_1e5_m_per_s": 4.28, "resistivity_times_mean_free_path_1e-16_ohm_m2": 42.0, "lowest_plasma_frequency_eV": 2.16, "highest_plasma_frequency_eV": 2.45, "resistivity_times_mean_free_path_along_best_axis_1e-16_ohm_m2": 38.4, "resistivity_times_mean_free_path_along_worst_axis_1e-16_ohm_m2": 51.8}, "structure": {"cell": {"a": 3.952, "c": 13.466}, "sites": [["Hf", "2b", "1/3", "2/3", 0], ["Zr", "2b", "1/3", "2/3", 0.2933], ["Bi", "2b", "1/3", "2/3", 0.6453], ["As", "2a", 0, 0, 0.399]], "relaxed_in": "r²SCAN", "starting_structure": "a calculated one from the Open Quantum Materials Database"}, "ground_state": {"method": "r²SCAN", "program": "dft", "energy_above_hull_meV_per_atom": 0, "magnetic_order": "none"}, "notes_on_the_results": {"notes": ["The plasma frequency is 2.45 eV in the ab plane and 2.16 along c, with a root mean square of 2.36. On their own k-mesh, these sums have 0.26 states per eV and atom at the Fermi level.", "The resistivity times λ is 38.4 × 10⁻¹⁶ Ω m² in the ab plane and 51.8 along c, with a harmonic mean of 42.0."]}, "run_times": {"this_property": ["r²SCAN single point with band energies, 2 runs (8 atoms, 300 k-points): 31 s (bands at 57 k-points) and 42 s (bands at 99 k-points) on 4 vCPUs (Intel Xeon).", "r²SCAN single point with band energies, 7 runs (8 atoms, 300 k-points): from 23 s (bands at 224 k-points) to 75 s (bands at 1,600 k-points) on 16 vCPUs (Intel Xeon), summing to 5.0 min.", "BoltzTraP2, band interpolation and Boltzmann transport, 5 runs (8 atoms): from 4 s (9 bands, 57 irreducible k-points) to 22 s (9 bands, 1,600 irreducible k-points) on 4 vCPUs (AMD EPYC), summing to 44 s.", "Together these used 89 vCPU-minutes."]}}